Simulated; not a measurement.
{"formula": "ZnSiP2", "space_group": "I-42d", "property": "the elastic constants, and the bulk, shear and Young's moduli", "method": {"name": "small strains, starting from the crystal as relaxed in vdW-DF3-opt2", "program": "VASP 6.6.1", "run_in": "vdW-DF3-opt2", "as_run": ["VASP strained the relaxed crystal, in vdW-DF3-opt2."], "in_general": "The cell is strained slightly along each independent direction, its atoms are relaxed, and the elastic constants are read from the stresses, in the ground state's own method and magnetic order. The moduli are Hill's means for a dense polycrystal at 0 K. They say how a perfect crystal gives at first, and nothing of when it yields or breaks. Our DFT code, VASP or ABINIT gives the forces and stresses, and our own scripts fit the constants to them. Outside our DFT code they also relax the atoms, and they correct VASP's stress for its cutoff."}, "notes": ["VASP strained the relaxed crystal, in vdW-DF3-opt2."], "values": {"bulk_modulus_in_GPa": 88, "shear_modulus_in_GPa": 54, "Young's_modulus_in_GPa": 135}, "structure": {"cell": {"a": 5.386, "c": 10.492}, "sites": [["Zn", "4a", 0, 0, 0], ["Si", "4b", 0, 0, 0.5], ["P", "8d", 0.2658, 0.25, 0.125]], "relaxed_in": "vdW-DF3-opt2", "starting_structure": "a calculated one from the Open Quantum Materials Database"}, "notes_on_the_results": {"notes": ["Elastic constants in GPa (atoms relaxed under strains of about 1%, x along a and y in the plane of a and b): C₁₁ = 139, C₁₂ = 60.5, C₁₃ = 64.9, C₃₃ = 136, C₄₄ = 70.9, C₆₆ = 69.0.", "A polycrystal, by Hill's mean: bulk modulus 88.3 GPa, shear modulus 54.4 GPa, Young's modulus 135 GPa, Poisson's ratio 0.24."]}, "run_times": {"this_calculation": ["The learned potential PET-OMat, finite-difference Hessian to precondition DFT's relaxation, 4 runs (8 atoms): 13 to 14 s each on 4 vCPUs (AMD EPYC), summing to 53 s.", "VASP, vdW-DF3-opt2 relaxation in a fixed cell for the elastic constants, 4 runs (8 atoms, 147 k-points): from 61 s to 2.0 min (both of those: 3 steps) on 16 vCPUs, summing to 6.2 min.", "Together these used 1.7 vCPU-hours."]}}